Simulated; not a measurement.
{"formula": "Ba7H12F2", "space_group": "P-6", "property": "refractive index and optical absorption", "method": {"name": "r²SCAN by independent particles, moved to HSE06's gap, without excitons, local fields, phonons or spin–orbit coupling", "program": "dft", "known_error": "In our tests on 54 crystals with direct gaps over 1.2 eV, it missed the refractive index measured below the gap by 3% on average, while Abbe numbers were about a quarter too high, and absorption near the edge was often only half the measured."}, "notes": ["The onsets rest on HSE06's gap, which is too narrow in such halides, and leave out excitons, which lower a real edge and so take back part of that error. In our tests on five, that gap lay from 1.5 eV under the measured edge of absorption to 0.3 above it.", "The remaining notes are on the crystal's structure and ground state.", "The gap in r²SCAN is typically 20 to 30% too narrow, by our tests."], "values": {"refractive_index_at_long_wavelengths": 1.87, "electronic_permittivity": 3.51, "refractive_index_at_589_nm": 1.93, "refractive_index_at_589_nm_by_polarisation": {"across c": 1.95, "along c": 1.9}, "birefringence_at_long_wavelengths": 0.037, "birefringence_at_589_nm": 0.046, "abbe_number": 22, "onset_of_direct_absorption_at_1_per_μm_eV": 4.54, "onset_above_band_gap_eV": 0.13, "onset_of_direct_absorption_at_10_per_μm_eV": 4.86, "direct_absorption_at_589_nm_per_μm": 0, "efficiency_of_an_ideal_solar_cell_0.5_μm_thick_by_direct_absorption_percent": 0.0}, "structure": {"cell": {"a": 10.507, "c": 3.999}, "sites": [["Ba", "1a", 0, 0, 0], ["Ba", "3j", 0.4261, 0.1313, 0], ["Ba", "3k", 0.1396, 0.7181, 0.5], ["H", "3j", 0.1096, 0.2807, 0], ["H", "3j", 0.4241, 0.3769, 0], ["H", "3k", 0.039, 0.4352, 0.5], ["H", "3k", 0.224, 0.1266, 0.5], ["F", "1c", "1/3", "2/3", 0], ["F", "1f", "2/3", "1/3", 0.5]], "relaxed_in": "r²SCAN", "starting_structure": "a calculated one from the Alexandria database"}, "ground_state": {"method": "r²SCAN", "program": "dft", "energy_above_hull_meV_per_atom": 55, "magnetic_order": "none"}, "notes_on_the_results": {"notes": ["Every transition is moved up by 0.67 eV, which makes the least direct gap 4.49 eV, as in HSE06. The band gap in HSE06 is 4.41 eV, and without phonons nothing is absorbed between the two.", "The transition across r²SCAN's least direct gap, at M, is weak: its Kane energy 2|p|²/m is 0.08 eV, as a mean over polarisations (0.12 across c and 0.00 along c). The first transition at that point whose mean Kane energy is 1 eV or more lies 0.93 eV higher.", "Some polarisation reaches 1 per μm at 4.49 eV, and at 4.79 eV all of them do, a spread of 0.30 eV. By axis, it is first reached at 4.49 eV across c and 4.79 eV along c.", "Up to 11 eV, the mean ε₂, smoothed by 0.1 eV, has peaks of 5.3 at 5.6 eV and 3.4 at 8.5 eV."]}, "run_times": {"this_property": ["HSE06 single point with band energies (21 atoms, 20 k-points, bands at 7 k-points): 15 s on 16 vCPUs (Intel Xeon 6975P-C).", "r²SCAN single point with independent-particle optics (21 atoms, 63 k-points, 159 bands, k·p interpolation between the k-points): 2.6 min on 4 vCPUs (Intel Xeon).", "r²SCAN single point with independent-particle optics (21 atoms, 63 k-points, 1 k-point for the optics, 76 empty bands): 69 s on 4 vCPUs (Intel Xeon).", "Together these used 19 vCPU-minutes."]}}